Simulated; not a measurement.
{"formula": "La2AlGe", "space_group": "P2_1/m", "property": "plasma frequency and Fermi velocity", "method": {"name": "r²SCAN", "program": "The DFT code and BoltzTraP2 26.3.1", "known_error": "In our tests on 28 metals, its plasma frequencies missed the measured ones by 13% in the median and were mostly too high, most of all in the magnets Fe and FeSn, at 1.7 and 2.6 times the measured."}, "notes": ["BoltzTraP2 interpolated the bands from 970 irreducible k-points. The sums over the Fermi surface are at 300 K, without spin–orbit coupling. The plasma frequency is Drude's, unscreened. All electrons are taken to have one mean free path λ, which isn't calculated. Correlations that make electrons heavier are left out.", "These are the figures of the magnetic order that is given, and can change much with that order.", "The remaining notes are on the crystal's structure and ground state.", "r²SCAN can give a metal moments that are too large, or that the real one lacks, and can choose the wrong order."], "structure": {"cell": {"a": 6.248, "b": 4.198, "c": 9.061, "beta": 108.02}, "sites": [["La", "2e", 0.2089, 0.25, 0.426], ["La", "2e", 0.7159, 0.25, 0.9314], ["Al", "2e", 0.6505, 0.25, 0.2818], ["Ge", "2e", 0.1462, 0.25, 0.7865]], "relaxed_in": "r²SCAN", "starting_structure": "a calculated one from the Alexandria database"}, "values": {"plasma_frequency_eV": 2.08, "rms_fermi_velocity_1e5_m_per_s": 3.58, "resistivity_times_mean_free_path_1e-16_ohm_m2": 42.8, "lowest_plasma_frequency_eV": 0.85, "highest_plasma_frequency_eV": 2.98, "resistivity_times_mean_free_path_along_best_axis_1e-16_ohm_m2": 22.2, "resistivity_times_mean_free_path_along_worst_axis_1e-16_ohm_m2": 242}, "ground_state": {"method": "r²SCAN", "program": "dft", "energy_above_hull_meV_per_atom": 34, "magnetic_order": "antiferromagnetic"}, "notes_on_the_results": {"notes": ["The plasma frequency is 2.98 eV along b, 1.83 along a and 0.85 normal to the ab plane, with a root mean square of 2.08. On their own k-mesh, these sums have 0.37 states per eV and atom at the Fermi level.", "The resistivity times λ is 22.2 × 10⁻¹⁶ Ω m² along b, 47.7 along a and 242 normal to the ab plane, with a harmonic mean of 42.8."]}, "run_times": {"this_property": ["r²SCAN single point with band energies, 8 runs (16 atoms, 192 k-points, spin-polarised): from 47 s (bands at 50 k-points) to 2.7 min (bands at 485 k-points) on 16 vCPUs, summing to 12 min.", "BoltzTraP2, band interpolation and Boltzmann transport, 4 runs (16 atoms, 16 bands): from 3 s (133 irreducible k-points) to 7 s (970 irreducible k-points) on 4 vCPUs (Intel Xeon), summing to 18 s.", "Together these used 3.3 vCPU-hours."]}}